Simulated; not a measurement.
{"formula": "Mn2CrTaO6", "space_group": "R3", "property": "effective masses", "method": {"name": "r²SCAN+U without spin–orbit coupling or phonons, as the bare bands' conductivity masses, averaged over each edge's carriers at 300 K", "program": "The DFT code and BoltzTraP2 26.3.1"}, "notes": ["A carrier's mass is the harmonic mean over directions.", "The distance to the next band is the least at one k-point, among the states within 0.1 eV of the edge.", "Spin–orbit coupling on its heavy atoms can change the masses markedly.", "The moments are held in their order, which a real crystal may have lost at 300 K. Another order, even of nearly the same energy, can halve or double a heavy mass.", "These masses can depend strongly on the U, and with the same U two codes differed by a quarter in one of our tests. Real carriers in such a crystal may hop as small polarons, which are left out.", "The remaining notes are on the crystal's structure and ground state.", "In our tests on oxides, the gap in r²SCAN with a U missed measured ones by 0.5 eV on average, and was about as often too wide as too narrow.", "r²SCAN+U can choose the wrong magnetic order, or give one to a crystal that really has none."], "caution": "Some of these results are doubtful; see the notes after them.", "structure": {"cell": {"a": 5.252, "c": 13.742}, "sites": [["Mn", "3a", 0, 0, 0], ["Mn", "3a", 0, 0, 0.493], ["Cr", "3a", 0, 0, 0.7157], ["Ta", "3a", 0, 0, 0.2176], ["O", "9b", 0.0571, 0.3426, 0.2915], ["O", "9b", 0.0588, 0.7135, 0.7915]], "relaxed_in": "r²SCAN+U (U = 1.7 eV on Mn and 1 eV on Cr)", "starting_structure": "a calculated one from the Alexandria database"}, "values": {"electron_mass_mₑ": 2.2, "electron_masses_by_direction_mₑ": {"in the ab plane": 2.9, "along c": 1.5}, "electron_density_of_states_mass_mₑ": 6.3, "effective_density_of_conduction_states_at_300_K_per_cm3": 4e+20, "distance_to_the_next_conduction_band_of_its_spin_eV": 0.0, "hole_mass_mₑ": 8.1, "hole_masses_by_direction_mₑ": {"in the ab plane": 5.7, "along c": 50}, "hole_density_of_states_mass_mₑ": 11, "effective_density_of_valence_states_at_300_K_per_cm3": 8.9e+20, "distance_to_the_next_valence_band_of_its_spin_eV": 0.0}, "ground_state": {"method": "r²SCAN+U", "program": "dft", "energy_above_hull_meV_per_atom": 44, "magnetic_order": "antiferromagnetic"}, "notes_on_the_results": {"notes": ["The magnetic cell is twice as large as the crystal's primitive cell. That folds the bands, so the next band can be the same one, brought from another wavevector."], "on_the_method": {"known_error": "We have no test on magnets or on bands as narrow as its holes', whose masses depend strongly on the functional and the U, and whose real carriers often hop as small polarons."}}, "run_times": {"this_property": ["r²SCAN+U single point with band energies, 7 runs (20 atoms, 196 k-points, spin-polarised): from 23 s (bands at 2 k-points) to 1.8 min (bands at 320 k-points) on 16 vCPUs (AMD EPYC), summing to 8.0 min.", "BoltzTraP2, band interpolation and Boltzmann transport (20 atoms, 12 bands, 668 irreducible k-points): 33 s on 4 vCPUs (Intel Xeon).", "Together these used 2.2 vCPU-hours."]}}